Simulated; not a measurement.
{"formula": "Cs3KCd2Sn2", "space_group": "Pm", "property": "spin–orbit splittings at the band edges", "method": {"name": "r²SCAN with spin–orbit coupling", "program": "dft", "known_error": "In our tests on 11 semiconductors with no atom heavier than tellurium, r²SCAN's split-off energies were typically 5% under the measured ones (in Carrier and Wei, arXiv:cond-mat/0403409), while its gaps are usually too narrow, and its spin splittings have had only one test against measurement (Sakano et al., arXiv:1205.3005)."}, "notes": ["The bands, and so the gap, were made self-consistent with spin–orbit coupling, with no atom moved.", "Coordinates of k are in the reciprocal axes of the conventional cell."], "structure": {"cell": {"a": 7.136, "b": 6.863, "c": 7.636, "beta": 106.99}, "sites": [["Cs", "1a", 0, 0, 0], ["Cs", "1a", 0.3536, 0, 0.6774], ["Cs", "1b", 0.081, 0.5, 0.3614], ["K", "1b", 0.7389, 0.5, 0.6881], ["Cd", "2c", 0.5399, 0.2479, 0.1902], ["Sn", "1a", 0.7836, 0, 0.4424], ["Sn", "1b", 0.3221, 0.5, 0.9239]], "relaxed_in": "r²SCAN", "starting_structure": "a calculated one from the Open Quantum Materials Database"}, "values": {"r²SCAN_gap_without_the_coupling_eV": 0.52, "r²SCAN_gap_with_the_coupling_eV": 0.51, "valence_top_at": "near k = (0, 0.12, 0)", "conduction_bottom_at": "Γ", "valence_spin_splitting_meV": 16, "valence_spin_splitting_coefficient_α_eV_Å": 0.11, "conduction_spin_splitting_meV": 0, "conduction_spin_splitting_coefficient_α_eV_Å": 0.1}, "ground_state": {"method": "r²SCAN", "program": "dft", "energy_above_hull_meV_per_atom": 9, "magnetic_order": "none"}, "notes_on_the_results": {"notes": ["Without the coupling, neither edge is a threefold level that lies clear of the other bands, so no split-off energy is given.", "Spins at the valence edge: the band's two branches lie 16 meV apart. The edge lies 0.114 Å⁻¹ from Γ, where time reversal makes them meet, and 16 meV higher than the band there. Near Γ they part by 2αk, with a linear coefficient α of 0.11 eV Å across [3 0 −2] and next to nothing along it. The spins mix Rashba's pattern with Dresselhaus's. Their component along any one axis makes up at most 56% of their squared length, with each direction of k weighted by its splitting squared. Rashba's pattern makes up 24% of the spins' squared length, with the same weights.", "Spins at the conduction edge: the band's two branches lie within 1 meV of each other. Near Γ they part by 2αk, with a linear coefficient α of 0.10 eV Å roughly across [1 0 1] and next to nothing along it. The spins circle round the point at right angles to k, in Rashba's pattern. Their component along any one axis makes up at most 53% of their squared length, with each direction of k weighted by its splitting squared. Rashba's pattern makes up 100% of the spins' squared length, with the same weights.", "The remaining notes are on the crystal's structure and ground state.", "At its size, the gap in r²SCAN is typically 20 to 40% too narrow, by our tests, and can be under half the real one."]}, "run_times": {"this_property": ["r²SCAN+SOC single point with band energies (8 atoms, 40 k-points, with a search for the band edges over many further k-points): 30 s on 16 vCPUs (AMD EPYC)."]}}